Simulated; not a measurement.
{"formula": "SrIr2", "space_group": "Fd-3m", "property": "orbital make-up of the electronic states", "method": {"name": "r²SCAN, with Löwdin's projections of the states", "program": "our DFT code", "known_error": "In our tests on 61 crystals, our DFT code and VASP agreed within 0.05 eV on a centre and 1 point on a share nine times in ten, but another choice of orbitals often changes a share by 10 to 60% of itself, and typically moves a centre by 0.1 eV, or by 0.3 for an early metal's d and 0.7 for a metal's p."}, "notes": ["Our DFT code projects the states on free atoms' orbitals, made orthogonal by Löwdin's method, and our own script averages over energy, so counts and shares are approximate.", "A shell's centre is the mean energy of the middle 80% of its filled states, over all its element's atoms, and its marks are the means around their 10% and 90% points. Its count includes its share of the bonds, so a formally empty shell has one too.", "Energies are from the Fermi level, and states are counted down to −12 eV. A shell may have gaps between its marks, so its centre is a mean and needn't be a level. Weight in a distant band can pull a mark far out, and the centre too.", "Densities of states are of both spins, and are converged to about 5%, except beside narrow peaks and in dips. Those at the Fermi level are averaged over about 0.1 eV, so beside a steep edge they take in its tail.", "The rest of the states lies in shells that aren't named, such as most elements' outer s, or in no orbital, as between the atoms. Most metals' empty p shells aren't projected on, so their neighbours' counts and shares take in part of that weight.", "The empty d shell of Sr is projected on for the shares, and not for the counts.", "The d shell of Sr is wide enough to take in part of the neighbours' states, so its weight at the Fermi level can be too high.", "These states are calculated without spin–orbit coupling, which would split Ir 5d."], "caution": "The crystal's structure or ground state is in some doubt; see the notes after the results.", "values": {"filled_shells": {"Ir 5d": {"electrons_per_atom": 8.1, "centre_eV": -2.43, "lower_mark_eV": -4.5, "upper_mark_eV": -0.5}}, "states_at_the_fermi_level_per_eV_per_atom": 0.63, "mean_states_per_eV_per_atom_in_ranges_from_the_fermi_level": {"−1.5 to 0 eV": 1.27, "−0.3 to 0 eV": 1.0, "0 to 0.3 eV": 0.65, "0 to 1.5 eV": 0.55}, "shares_at_the_fermi_level_percent": {"Ir 5d": 89, "Sr 4d": 5, "the rest": 6}, "states_at_the_fermi_level_per_eV_per_atom_of_its_element": {"Sr 4d": 0.094, "Ir 5d": 0.83}}, "structure": {"origin_choice": 2, "cell": {"a": 7.7}, "sites": [["Sr", "8a", 0.125, 0.125, 0.125], ["Ir", "16d", 0.5, 0.5, 0.5]], "relaxed_in": "r²SCAN", "starting_structure": "a calculated one from the Materials Project"}, "ground_state": {"method": "r²SCAN", "program": "our DFT code", "energy_above_hull_meV_per_atom": 0, "magnetic_order": "ferromagnetic"}, "notes_on_the_results": {"notes": ["Within 1.5 eV of the Fermi level the density of states, per eV and atom and averaged over about 0.1 eV, is highest (1.89) at −0.65 eV. Within 1.5 eV of the Fermi level it is lowest (0.33) at +0.85 eV.", "The remaining notes are on the crystal's structure and ground state.", "Learned potentials relaxed some other structures of this formula and put them higher, and DFT didn't calculate them, so one may still be lower.", "DFT often gives a metal weak moments that the real one lacks, so this one's may not be real.", "Spin–orbit coupling takes the ground state's density of states at the Fermi level from 0.63 to 0.91 per eV per atom. So large a change may come from a sharp peak, and is then unreliable.", "Spin–orbit coupling takes the ground state's largest spin moment from 0.26 to 0.15 μB."]}, "run_times": {"this_property": ["Our DFT code, r²SCAN single point with density of states, 2 runs (6 atoms, 8×8×8 k-mesh, 15×15×15 k-mesh for the density of states, spin-polarised): 60 to 61 s each on 4 vCPUs (Intel Xeon).", "Of these, the runs added for the analysis of the shells used 4.1 vCPU-minutes.", "Of these, the runs added for the analysis of the Fermi level used 4.0 vCPU-minutes."]}}